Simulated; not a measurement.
{"formula": "FeAgZn4", "space_group": "P4/mmm", "property": "orbital make-up of the electronic states", "method": {"name": "r²SCAN, with Löwdin's projections of the states", "program": "our DFT code", "known_error": "In our tests on 61 crystals, our DFT code and VASP agreed within 0.05 eV on a centre and 1 point on a share nine times in ten, but another choice of orbitals often changes a share by 10 to 60% of itself, and typically moves a centre by 0.1 eV, or by 0.3 for an early metal's d and 0.7 for a metal's p."}, "notes": ["Our DFT code projects the states on free atoms' orbitals, made orthogonal by Löwdin's method, and our own script averages over energy, so counts and shares are approximate.", "A shell's centre is the mean energy of the middle 80% of its filled states, over all its element's atoms, and its marks are the means around their 10% and 90% points. Its count includes its share of the bonds, so a formally empty shell has one too.", "In our tests against measurement (in arXiv:1505.05245 and arXiv:2007.11150), r²SCAN put the d states of Zn and Cd 1.6 to 3.2 eV too high.", "Energies are from the Fermi level, and states are counted down to −12 eV, or −17 for Zn 3d. A shell may have gaps between its marks, so its centre is a mean and needn't be a level. Weight in a distant band can pull a mark far out, and the centre too.", "Densities of states are of both spins, and are converged to about 5%, except beside narrow peaks and in dips. Those at the Fermi level are averaged over about 0.1 eV, so beside a steep edge they take in its tail.", "The remaining notes are on the crystal's structure and ground state.", "r²SCAN puts the magnetic metals Cr, Fe and Co too low in energy beside many of their compounds, so one that has been made can seem unstable, most of all where that element is among its competing phases.", "r²SCAN can give a metal moments that are too large, or that the real one lacks, and can choose the wrong order."], "caution": "Some of these results are doubtful; see the notes after them.", "values": {"filled_shells": {"Fe 3d": {"electrons_per_atom": 6.8, "centre_eV": -2.94, "lower_mark_eV": -4.7, "upper_mark_eV": -0.9}, "Ag 4d": {"electrons_per_atom": 9.9, "centre_eV": -5.51, "lower_mark_eV": -7.0, "upper_mark_eV": -4.2}, "Zn 3d": {"electrons_per_atom": 10.0, "centre_eV": -7.87, "lower_mark_eV": -8.5, "upper_mark_eV": -7.3}}, "states_at_the_fermi_level_per_eV_per_atom": 0.29, "mean_states_per_eV_per_atom_in_ranges_from_the_fermi_level": {"−1.5 to 0 eV": 0.37, "−0.3 to 0 eV": 0.27, "0 to 0.3 eV": 0.34, "0 to 1.5 eV": 0.42}, "shares_at_the_fermi_level_percent": {"Fe 3d": 36, "Ag 4d": 1, "Zn 3d": 1, "the rest": 61}, "states_at_the_fermi_level_per_eV_per_atom_of_its_element": {"Fe 3d": 0.62, "Ag 4d": 0.025, "Zn 3d": 0.006}}, "structure": {"cell": {"a": 2.726, "c": 11.372}, "sites": [["Fe", "1a", 0, 0, 0], ["Ag", "1d", 0.5, 0.5, 0.5], ["Zn", "2g", 0, 0, 0.3202], ["Zn", "2h", 0.5, 0.5, 0.1563]], "relaxed_in": "r²SCAN", "starting_structure": "a calculated one from the Alexandria database"}, "ground_state": {"method": "r²SCAN", "program": "our DFT code", "energy_above_hull_meV_per_atom": 41, "magnetic_order": "ferromagnetic", "kind_of_order_is_decided_in_this_method": false}, "notes_on_the_results": {"notes": ["Within 1.5 eV of the Fermi level the density of states, per eV and atom and averaged over about 0.1 eV, is highest (0.60) at +1.00 eV. Within 1.5 eV of the Fermi level it is lowest (0.27) at −0.10 eV.", "The rest of the states lies in shells that aren't named, such as most elements' outer s, or in no orbital, as between the atoms. At the Fermi level it is so large that the named shells are a poor description. Most metals' empty p shells aren't projected on, so their neighbours' counts and shares take in part of that weight.", "The remaining notes are on the crystal's structure and ground state.", "The magnetic order is undecided, since the lowest states are too close to rank with confidence."]}, "run_times": {"this_property": ["Our DFT code, r²SCAN single point with density of states (6 atoms, 507 k-points, 3,456-point k-mesh for the density of states, spin-polarised): 20 s on 16 vCPUs (AMD EPYC)."]}}